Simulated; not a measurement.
{"series": "Cu through openings in monolayer InSe", "what_changes": "the opening", "about": "These values are gathered from the members' own records, and the series may have further members that aren't given here. A pair of members is compared in the methods that have both. The methods disagree on it if two put it in opposite orders, each by more than any stated margin, and it's otherwise too close to tell if one is within that margin. Signs are counted likewise. A percentage is null where the mean size is within the margin. Agreement between methods doesn't show that they're right.", "quantities": [{"quantity": "the barrier for one neutral atom to pass through, from where it lands on the upper face (0 where it falls into the opening; a low one can hide a deep trap, as it leaves out the energy to get away), in eV", "methods_and_checks": ["Plane-wave PAW DFT in our DFT code, on a neutral, free-standing sheet. r²SCAN+rVV10 (in TaS₂ and NbS₂, rev-vdW-DF2) relaxed the minima and paths, which the learned potential PET-MAD-S 1.6 proposed, and the other functionals are single points at its structures. The barriers are unchecked, as we found no measured one for a metal's passage through a known opening. Against related measurements, mostly on supported sheets or bulk crystals, r²SCAN+rVV10 missed two of our marks. Taking a top under the free atom's energy plus 0.3 eV as passable, it gave 4 of 5 reported outcomes (3 of them inferred with DFT's help), but not the only one that was blocked, Au at bilayer silica. For K on graphene it gave a binding 46% (0.46 eV) stronger, and a height just over 7% lower, than those on graphite, against marks of 25% and 7%. It met our marks on 6 bond lengths in graphene's holes (1.2% off on average; 4 are EXAFS fits of N-doped carbon powders) and on adatoms' sites and magnetism (5 of 6 right, but not Co's site). The search can miss a lower path or minimum. A second one, with other random starts and twice the effort, moved 5 of 58 random cases' barriers by over 0.1 eV: one down by 0.4 eV (53%), and four up by 8 to 14%. Another learned potential led DFT to a barrier over 0.1 eV lower in 2 of 27 (by 4 to 5%), and to such a deeper minimum in 1 of 28 (by 7% of its binding). Cells about twice as large moved 10 barriers by 0.05 eV on average (1.5% of their mean, but 45% of the smallest), and their binding energies by up to 7%, though the cases that depend most on the k-mesh weren't among them. In 4 cases VASP, on the same structures, differed by up to 0.02 eV in the barrier (at most 8%) and up to 0.13 eV in the binding energy (29% of that one)."], "members": [{"member": "no defect", "note": "A trap lies on the path, out of which the atom has to climb about 0.7 eV in r²SCAN+rVV10, more than the barrier from above. The finer k-mesh moved r²SCAN+rVV10's barrier from 0.35 to 0.11 eV, so it probably depends on the cell's size too. On that mesh the guest leaves a band partly filled, which at this coverage costs an energy that a lone atom wouldn't pay.", "r²SCAN+rVV10": 0.11, "HSE06+rVV10": 0.14, "rev-vdW-DF2": 0.29, "RPBE": 0.3}, {"member": "one Se vacancy in the upper face", "note": "A trap lies on the path, out of which the atom has to climb about 1.1 eV in r²SCAN+rVV10, more than the barrier from above. On the way from below the atom meets a trap, out of which it has to climb about 0.7 eV in r²SCAN+rVV10, more than the barrier from that side. In r²SCAN+rVV10 the opening holds the atom 1.5 eV more tightly than the perfect sheet does, so getting away costs more than passing.", "r²SCAN+rVV10": 0.78, "HSE06+rVV10": 0.7, "rev-vdW-DF2": 0.64, "RPBE": 0.73}], "agreement": {"margin": 0.1, "all methods": {"on_each_member's_sign": {"agree": 2, "disagree": 0}, "on_each_pair's_order": {"agree": 1, "disagree": 0}}, "HSE06+rVV10 against r²SCAN+rVV10": {"on_each_member's_sign": {"agree": 2, "disagree": 0}, "on_each_pair's_order": {"agree": 1, "disagree": 0}, "mean_difference": -0.025, "mean_absolute_difference_as_percent_of_the_mean_size": 12.4, "mean_absolute_difference_in_changes_between_members_as_percent_of_their_mean_size": 16.4}, "rev-vdW-DF2 against r²SCAN+rVV10": {"on_each_member's_sign": {"agree": 2, "disagree": 0}, "on_each_pair's_order": {"agree": 1, "disagree": 0}, "mean_difference": 0.02, "mean_absolute_difference_as_percent_of_the_mean_size": 36.0, "mean_absolute_difference_in_changes_between_members_as_percent_of_their_mean_size": 47.8}, "RPBE against r²SCAN+rVV10": {"on_each_member's_sign": {"agree": 2, "disagree": 0}, "on_each_pair's_order": {"agree": 1, "disagree": 0}, "mean_difference": 0.07, "mean_absolute_difference_as_percent_of_the_mean_size": 27.0, "mean_absolute_difference_in_changes_between_members_as_percent_of_their_mean_size": 35.8}}}, {"quantity": "the atom's binding energy in the deepest minimum that was found at the opening with the sheet's atoms in their places, from the free atom (positive where it binds), in eV", "methods_and_checks": ["Plane-wave PAW DFT in our DFT code, on a neutral, free-standing sheet. r²SCAN+rVV10 (in TaS₂ and NbS₂, rev-vdW-DF2) relaxed the minima and paths, which the learned potential PET-MAD-S 1.6 proposed, and the other functionals are single points at its structures. The barriers are unchecked, as we found no measured one for a metal's passage through a known opening. Against related measurements, mostly on supported sheets or bulk crystals, r²SCAN+rVV10 missed two of our marks. Taking a top under the free atom's energy plus 0.3 eV as passable, it gave 4 of 5 reported outcomes (3 of them inferred with DFT's help), but not the only one that was blocked, Au at bilayer silica. For K on graphene it gave a binding 46% (0.46 eV) stronger, and a height just over 7% lower, than those on graphite, against marks of 25% and 7%. It met our marks on 6 bond lengths in graphene's holes (1.2% off on average; 4 are EXAFS fits of N-doped carbon powders) and on adatoms' sites and magnetism (5 of 6 right, but not Co's site). The search can miss a lower path or minimum. A second one, with other random starts and twice the effort, moved 5 of 58 random cases' barriers by over 0.1 eV: one down by 0.4 eV (53%), and four up by 8 to 14%. Another learned potential led DFT to a barrier over 0.1 eV lower in 2 of 27 (by 4 to 5%), and to such a deeper minimum in 1 of 28 (by 7% of its binding). Cells about twice as large moved 10 barriers by 0.05 eV on average (1.5% of their mean, but 45% of the smallest), and their binding energies by up to 7%, though the cases that depend most on the k-mesh weren't among them. In 4 cases VASP, on the same structures, differed by up to 0.02 eV in the barrier (at most 8%) and up to 0.13 eV in the binding energy (29% of that one)."], "members": [{"member": "no defect", "note": "The finer k-mesh moved r²SCAN+rVV10's barrier from 0.35 to 0.11 eV, so it probably depends on the cell's size too. On that mesh the guest leaves a band partly filled, which at this coverage costs an energy that a lone atom wouldn't pay.", "r²SCAN+rVV10": 2.13, "HSE06+rVV10": 1.62, "rev-vdW-DF2": 1.82, "RPBE": 1.24}, {"member": "one Se vacancy in the upper face", "r²SCAN+rVV10": 3.11, "HSE06+rVV10": 2.64, "rev-vdW-DF2": 2.53, "RPBE": 1.91}], "agreement": {"margin": 0.1, "all methods": {"on_each_member's_sign": {"agree": 2, "disagree": 0}, "on_each_pair's_order": {"agree": 1, "disagree": 0}}, "HSE06+rVV10 against r²SCAN+rVV10": {"on_each_member's_sign": {"agree": 2, "disagree": 0}, "on_each_pair's_order": {"agree": 1, "disagree": 0}, "mean_difference": -0.49, "mean_absolute_difference_as_percent_of_the_mean_size": 18.7, "mean_absolute_difference_in_changes_between_members_as_percent_of_their_mean_size": 4.1}, "rev-vdW-DF2 against r²SCAN+rVV10": {"on_each_member's_sign": {"agree": 2, "disagree": 0}, "on_each_pair's_order": {"agree": 1, "disagree": 0}, "mean_difference": -0.445, "mean_absolute_difference_as_percent_of_the_mean_size": 17.0, "mean_absolute_difference_in_changes_between_members_as_percent_of_their_mean_size": 27.6}, "RPBE against r²SCAN+rVV10": {"on_each_member's_sign": {"agree": 2, "disagree": 0}, "on_each_pair's_order": {"agree": 1, "disagree": 0}, "mean_difference": -1.04, "mean_absolute_difference_as_percent_of_the_mean_size": 39.9, "mean_absolute_difference_in_changes_between_members_as_percent_of_their_mean_size": 31.6}}}]}